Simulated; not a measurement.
{"formula": "RbLu5Te8", "space_group": "C2/m", "property": "relaxed structure and formation energy", "method": {"name": "r²SCAN+rVV10", "program": "dft"}, "notes": ["A learned potential took the relaxation's first steps, and DFT finished it. No distortion of lower symmetry was looked for, except any that an order of spins or orbitals brings, so the crystal may be unstable against one.", "The values with spin–orbit coupling rest on a further run, with no atom moved. All the others leave it out.", "The hull is built from a list of measured and predicted phases of these elements, in the same method. Most of those were relaxed by a learned potential and then loosely by DFT, which in a few left the potential's cell as it was.", "A label such as Lu1 counts that element's sites, in the structure's order.", "The formation energy is relative to bcc Rb, hcp Lu (ferromagnetic in r²SCAN+rVV10, unlike the real metal; the moments lower that metal by about 25 meV per Lu atom) and trigonal Te.", "Our list of phases has no other structure of this formula, so none was compared.", "Without spin–orbit coupling, a narrow gap in r²SCAN+rVV10 of a compound of Sb, Te, Hg or Tl can be too wide as well as too narrow.", "With spin–orbit coupling a gap in r²SCAN+rVV10 is usually too narrow, so it needn't be nearer the real one than the gap without."], "caution": "Some of these results are doubtful; see the notes after them.", "values": {"formation_energy_eV_per_atom": -1.551, "energy_above_hull_meV_per_atom": 3, "cohesive_energy_eV_per_atom": 4.68, "band_gap_eV": 1.07, "gap_is_direct": false, "least_direct_gap_eV": 1.27, "density_g_per_cm3": 6.86, "volume_Å3_per_atom": 34.25, "magnetic_order": "none", "formation_energy_with_spin_orbit_eV_per_atom": -1.542, "band_gap_with_spin_orbit_eV": 0.81, "least_direct_gap_with_spin_orbit_eV": 1.02, "dimensions_of_bonding": 3, "is_polar": false, "nearest_neighbours_Å": {"Lu–Te": 2.95, "Rb–Te": 3.93}, "neighbours": {"Rb": "10 Te (4 at 3.93, 4 at 4.19 and 2 at 4.25 Å)", "Lu1 and Lu3": "6 Te at 2.96 to 3.11 Å [LuTe₆ octahedron, angles 85 to 95°]", "Lu2": "6 Te at 2.95 to 3.14 Å [LuTe₆ octahedron, angles 83 to 97°]", "Te1": "4 Lu (2 at 2.98, 1 at 3.00 and 1 at 3.01 Å) and 1 Rb at 4.25 Å", "Te2": "5 Lu (1 at 3.01, 2 at 3.11 and 2 at 3.14 Å)", "Te3 and Te4": "3 Lu at 2.95 to 3.03 Å and 2 Rb at 3.93 to 4.19 Å"}, "shortest_distances_of_other_pairs_Å": {"Lu–Lu": 3.84}, "lowest_mixture_of_other_formulas": [{"formula": "Lu2Te3", "space_group": "Fddd", "share_of_atoms": 0.714, "formation_energy_eV_per_atom": -1.55, "structure_is_from": "the Materials Project"}, {"formula": "RbLuTe2", "space_group": "R-3m", "share_of_atoms": 0.286, "formation_energy_eV_per_atom": -1.566, "structure_is_by_analogy": true}], "energy_above_that_mixture_meV_per_atom": 3}, "structure": {"cell": {"a": 21.987, "b": 4.286, "c": 10.497, "beta": 104.22}, "sites": [["Rb", "2a", 0, 0, 0], ["Lu", "2d", 0, 0.5, 0.5], ["Lu", "4i", 0.155, 0, 0.4688], ["Lu", "4i", 0.2046, 0, 0.8456], ["Te", "4i", 0.0754, 0, 0.6642], ["Te", "4i", 0.2648, 0, 0.3447], ["Te", "4i", 0.3365, 0, 0.0003], ["Te", "4i", 0.4176, 0, 0.6924]], "relaxed_in": "r²SCAN+rVV10", "before_relaxation": {"source": "a guess, made by putting other elements into another crystal's structure, and relaxing or resizing it with learned potentials", "space_group": "C2/m", "cell": {"a": 22.076, "b": 4.299, "c": 10.597, "beta": 104.37}, "sites": [["Rb", "2a", 0, 0, 0], ["Lu", "2d", 0, 0.5, 0.5], ["Lu", "4i", 0.1555, 0, 0.4722], ["Lu", "4i", 0.2052, 0, 0.8465], ["Te", "4i", 0.0754, 0, 0.6633], ["Te", "4i", 0.2639, 0, 0.3433], ["Te", "4i", 0.3365, 0, 0.0023], ["Te", "4i", 0.4164, 0, 0.6892]]}}, "notes_on_the_results": {"notes": ["Through its 6 Te, Lu1 shares edges with 6 Lu, and corners with 4 Lu (Lu–Te–Lu 132°). Through its 6 Te, Lu2 shares a face with 1 Lu, edges with 6 Lu, and corners with 4 Lu (Lu–Te–Lu 127 to 134°). Through its 6 Te, Lu3 shares a face with 1 Lu, edges with 4 Lu, and corners with 6 Lu (Lu–Te–Lu 127 to 134°). That count leaves out Rb.", "The relaxed crystal is itself among the listed phases, one built by analogy with a form of RbSc₅Te₈.", "No moments survive from a start with parallel spins.", "The band gap is indirect, from Γ to the zone-boundary point k = (1, 0, 0). At their nearest, the two edges' k-points lie 0.29 Å⁻¹ apart. The least direct gap lies at a point near k = (0.24, 0, 0). Here k is in the reciprocal axes of the conventional cell.", "Its band edges weren't searched for again with spin–orbit coupling, so its gap with that may be too wide."], "on_the_method": {"known_error": "On compounds with a large volume per atom in our tests, it missed measured formation enthalpies by 0.06 eV per atom and volumes by 1.7% on average. Its competing phases and elements may have used any of our builds. Put on one zero, their energies agreed within 0.13 meV per atom in nine of ten, but about one magnetic run in fifty ended in another state."}}, "run_times": {"relaxation_and_ground_state": ["The learned potential PET-MAD, first guess at the structure, which DFT may not use (14 atoms): 13 s on 4 vCPUs (Intel Xeon).", "r²SCAN+rVV10 single point, 2 runs (14 atoms): 14 s (15 k-points) and 39 s (24 k-points, spin-polarised) on 4 vCPUs (Intel Xeon).", "r²SCAN+rVV10 single point (14 atoms, 96 k-points): 12 s on 16 vCPUs (Intel Xeon).", "r²SCAN+rVV10 relaxation (14 atoms, 24 k-points, 6 steps): 31 s on 16 vCPUs (Intel Xeon).", "r²SCAN+rVV10 single point with band energies (14 atoms, 24 k-points, bands at 49 k-points): 21 s on 16 vCPUs (Intel Xeon).", "r²SCAN+rVV10 single point with band energies, 3 runs (14 atoms, 24 k-points, bands at 11 k-points): 28 to 34 s each on 4 vCPUs (Intel Xeon), summing to 91 s.", "r²SCAN+rVV10+SOC single point with band energies (14 atoms, 15 k-points, bands at 11 k-points): 50 s on 16 vCPUs (Intel Xeon).", "Together these used 41 vCPU-minutes."]}}